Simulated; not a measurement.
{"formula": "La2MgGeO6", "space_group": "R-3", "property": "point defect", "of": {"defect": "Mg on La's site"}, "method": {"name": "HSE06 supercell at one k-point, with the atoms held where r²SCAN left them after a search in PBEsol, and corrected for its size", "program": "VASP 6.6.1, with our DFT code for the band gap and the permittivities, and pydefect 0.10.1 for the correction", "known_error": "This sort of defect wasn't checked systematically, but donors' levels deeper than 0.1 eV were 0.3 eV from measured ones on average, and anion vacancies' 0.5 eV."}, "notes": ["Charges from +1 to −1 were calculated, in a supercell of 70 atoms whose images lie 9.5 Å apart. There, at one mean-value k-point, away from Γ, VASP relaxed eight defect structures with PBEsol, and then, with r²SCAN, the best at each charge that the defect held. A relaxation stops, often at its first step in the second functional, once it is predicted to gain under 4 meV more in the first or 8 meV in the second, and that gain is counted. One that runs out of steps may have up to 50 meV left. The size correction (after Kumagai and Oba) uses a static permittivity of 22 to 33 by axis.", "The remaining notes are on the crystal's structure and ground state.", "The gap in r²SCAN is typically 20 to 30% too narrow, by our tests."], "caution": "Some of these results are doubtful; see the notes after them.", "structure": {"cell": {"a": 5.521, "c": 13.334}, "sites": [["La", "6c", 0, 0, 0.2506], ["Mg", "3a", 0, 0, 0], ["Ge", "3b", 0, 0, 0.5], ["O", "18f", 0.0148, 0.4494, 0.2477]], "relaxed_in": "r²SCAN", "starting_structure": "a measured one from the Crystallography Open Database"}, "values": {"host_band_gap_eV": 6.0, "stable_charges": [1, -1], "transition_levels": [{"charges": "+1/-1", "above_valence_band_eV": 1.04, "below_conduction_band_eV": 4.95}]}, "ground_state": {"method": "r²SCAN", "program": "our DFT code", "energy_above_hull_meV_per_atom": 0, "magnetic_order": "none"}, "notes_on_the_results": {"notes": ["VASP then ran HSE06 on three of the defect's structures and on the perfect cell, with the atoms held. Those are the states that were stable in r²SCAN or might become so, and the hybrid hasn't tested any other charge. The valence-band top is the perfect cell's highest level, moved by r²SCAN's step from its k-point to the true top, and the gap of 6.0 eV is HSE06's by our DFT code.", "As the Fermi level rises through the gap, the defect's charge goes from +1 to −1. (+1/−1) lies 1.04 eV above the valence-band top and 4.95 eV below the conduction-band bottom. It takes more than one electron at once (negative U), and there the charge 0 lies 0.43 eV higher.", "Counting from the valence-band top, the study from r²SCAN's energies, in the same gap, has (+1/−1) at 0.97 eV.", "At a charge of −1, it has 6 O at 2.20 to 2.35 Å, where La had 9 O at 2.44 to 2.78 Å (of which 3 O are now 3.38 Å away), and lies 0.5 Å off the site. At a charge of +1, it has 6 O at 2.05 to 2.75 Å, where La had 9 O at 2.44 to 2.78 Å (of which 3 O are now 3.02 to 3.25 Å away), and lies 0.6 Å off the site, and one O atom has moved 1.3 Å towards the defect's site.", "At a charge of +1, HSE06 leaves a force of 1.0 eV/Å, net of any in the perfect cell, on an atom, so that state might gain up to some tenths of an eV by relaxing.", "Much of the conduction-band bottom lies on La, whose 4f levels r²SCAN misplaces, so the defect's levels are less sure than usual.", "Places off the site weren't searched at a charge of −1, and so small an ion may lie lower at one. This Mg has no valence electron left to give once the defect's charge is −1, so at +1 the further holes are on the host's atoms, some of which may have formed a new bond. Only the nearest neighbours are listed, so longer bonds may be left out.", "HSE06 often makes so wide a gap too narrow, by a few tenths of an eV or, in the widest, by over 2 eV, so levels may lie further from one edge or both than is given, and one just inside the true gap may be missed.", "The remaining notes are on the crystal's structure and ground state.", "The crystal's relaxation began in space group R3 with 10 atoms in the primitive cell, and ended within 0.03 Å of the higher symmetry of space group R-3."]}, "run_times": {"this_property": ["Our DFT code, r²SCAN single point, 2 runs (10 atoms): 4 s (80 k-points) and 6 s (7×7×7 k-mesh) on 4 vCPUs (AMD EPYC).", "Our DFT code, HSE06 single point with band energies (10 atoms, 50 k-points, bands at 3 k-points): 28 s on 16 vCPUs (AMD EPYC).", "Our DFT code, r²SCAN single point with band energies (10 atoms, 162 k-points, bands at 4 k-points): 7 s on 4 vCPUs (AMD EPYC).", "Our DFT code, r²SCAN DFPT Γ-point phonons, permittivity and Born charges with their ground state (10 atoms, 80 k-points, further k-points of its own for the field's response): 17 s on 16 vCPUs (AMD EPYC).", "pydefect, finite-size charge corrections, 16 runs: 2 to 4 s each on 4 vCPUs (AMD EPYC), summing to 42 s.", "Its runs, timed or not, include those on the perfect crystal, and the semilocal search for the defect's structures."]}}